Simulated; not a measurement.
{"material": "amorphous Hf₀.₈Al₀.₂O₁.₉ on monolayer MoSe₂", "family": "amorphous insulators on monolayer channels", "design": {"channel": "MoSe2", "host": "Hf", "guest": "Al", "share": 0.2, "nitrogen": 0}, "what": "one periodic stack of amorphous Hf₀.₈Al₀.₂O₁.₉ and monolayer MoSe₂, with two interfaces", "formula": "Al8Hf32Mo12H8O80Se24", "method": "A stack is periodic, with one perfect trigonal prismatic sheet of 12 formula units between the two faces of a film of the insulator. The film was melted and quenched alone by the learned potential PET-MAD, with every mass set to 25 u, and four hydrogens on each face, which extra anions balance (two H₂O in an oxide). Restraints kept it within 21 Å, the anions apart, and each hydrogen on an anion near its face. That potential, with D3's dispersion, laid the sheet on the film and set the stack's height. Then r²SCAN+rVV10 relaxed its atoms for up to about eight steps at Γ, and r²SCAN at one other k-point lined up the sheet and the film's middle by the potentials at their atoms. The insulator's edges are medians over 6 cells of the glass alone, which PET-MAD quenched and r²SCAN relaxed. They are from PBE0 with 1/ε∞ of exact exchange, in one snapshot of PET-MAD's zero-point and 300 K vibrations. The sheet is cut from the 2H crystal, as r²SCAN+rVV10 relaxes that. Its edges are the free sheet's in HSE06, each moved as spin–orbit coupling moves r²SCAN's. The code is our DFT code, but for the crystal, the spin–orbit shifts and the glass's ε∞, which are VASP's.", "check_against_measurements": {"summary": "This method failed its check, against 20 barriers for holes by photoemission on MoS₂ and WS₂ of one or more layers. A change of insulator was 1.31 eV off (root mean square), where 0.5 was allowed and predicting no change gives 1.28. The values were 1.0 eV off, and the worst, one each of TiO₂ and ZnO, 2.5 eV. Three changes of channel on silica were 0.95 eV off, against 0.57. Six conduction edges by internal photoemission were from 0.4 eV too low to 1.4 eV too high. These figures are from before hydrogen was tethered to the anions in the melt. The channel's gap, which the barrier for electrons subtracts, is unchecked, as are the density, the permittivity and the bonds.", "properties": {}}, "caveats": ["The barriers rest on the dipoles of the film's faces, which the potential and the assumed amount of hydrogen set, and the standard errors leave that out. The potential feels no long-range field, and nothing keeps a film unpolarised. So a stack's barriers are for the film's middle, between faces whose own can differ by 2 eV. An insulator that is grown on a sheet may meet it quite differently, and its screening of the sheet's gap isn't included.", "A stack has a gap if r²SCAN gives it over 0.3 eV at its one k-point. The others are averaged in, and the mean is unsound if they are the majority.", "By our own rule, a cell is partly crystallised if its cations' strongest Bragg peak is over half a perfect crystal's. Glassy ones have 0.15 to 0.4 of it, and some lie between.", "The hybrid's gaps of these glasses can miss those of real films by about 2 eV either way. Silica's is 9.9 eV against a measured 8.9 (Afanas'ev and Stesmans, 2000).", "The quick quench leaves defects in some films, such as molecules of water, or silicon with under four anions."], "this_stack": {"electron_barrier_ev": 2.385, "hole_barrier_ev": 2.206, "r2scan_gap_at_one_k_point_ev": 2.003}, "mean_of_all_stacks": {"electron_barrier_ev": 1.876, "hole_barrier_ev": 2.715, "percent_with_a_gap": 100.0}, "partly_crystallised": false, "strongest_bragg_peak_of_the_cations": 0.224, "closest_pair_across_without_hydrogen": {"atoms": "Se–O", "angstrom": 3.05}, "hydrogens_on_no_anion": 0, "oxygens_with_two_or_more_hydrogens": 1, "quench_ps": 13.8, "structure_from_learned_potential": {"lattice_angstrom": [[11.46, 0.0, 0.0], [-5.73, 9.924, 0.0], [0.0, 0.0, 26.412]], "sites_fractional": [["Mo", 0.1783, 0.6791, 0.0647], ["Se", 0.8444, 0.3453, 0.0024], ["Se", 0.8446, 0.3458, 0.128], ["Mo", 0.3452, 0.0135, 0.0644], ["Se", 0.0113, 0.6791, 0.0025], ["Se", 0.0121, 0.6788, 0.1277], ["Mo", 0.1782, 0.1799, 0.065], ["Se", 0.8449, 0.8464, 0.003], ["Se", 0.8449, 0.8452, 0.1284], ["Mo", 0.3465, 0.513, 0.0644], ["Se", 0.0105, 0.1781, 0.0027], ["Se", 0.0124, 0.18, 0.1282], ["Mo", 0.5134, 0.8461, 0.0651], ["Se", 0.178, 0.5121, 0.0022], ["Se", 0.1782, 0.511, 0.1261], ["Mo", 0.5114, 0.3465, 0.0642], ["Se", 0.1773, 0.0124, 0.0023], ["Se", 0.1791, 0.0134, 0.1273], ["Mo", 0.6781, 0.6791, 0.0653], ["Se", 0.3444, 0.3457, 0.0018], ["Se", 0.3456, 0.3466, 0.1271], ["Mo", 0.8456, 0.0129, 0.0662], ["Se", 0.5134, 0.6806, 0.0019], ["Se", 0.5114, 0.6789, 0.1278], ["Mo", 0.6785, 0.1794, 0.0654], ["Se", 0.3463, 0.8459, 0.0022], ["Se", 0.3461, 0.8474, 0.1267], ["Mo", 0.8448, 0.5121, 0.0652], ["Se", 0.5125, 0.1792, 0.0018], ["Se", 0.5105, 0.1804, 0.1265], ["Mo", 0.0113, 0.8456, 0.0653], ["Se", 0.6792, 0.5136, 0.0023], ["Se", 0.6775, 0.5116, 0.1274], ["Mo", 0.0104, 0.3445, 0.065], ["Se", 0.6807, 0.0136, 0.0036], ["Se", 0.6779, 0.0128, 0.1285], ["Hf", 0.0518, 0.2063, 0.5444], ["O", 0.7714, 0.7911, 0.3561], ["O", 0.5361, 0.2326, 0.8031], ["Hf", 0.7442, 0.5795, 0.6841], ["Hf", 0.1043, 0.6587, 0.6652], ["O", 0.9563, 0.3115, 0.3981], ["Hf", 0.36, 0.0178, 0.6305], ["Hf", 0.0627, 0.892, 0.5801], ["O", 0.1192, 0.7549, 0.3478], ["O", 0.7336, 0.6586, 0.616], ["Hf", 0.3271, 0.9035, 0.4963], ["O", 0.1186, 0.068, 0.534], ["Hf", 0.3667, 0.8765, 0.7426], ["O", 0.2753, 0.0684, 0.3092], ["O", 0.8896, 0.7793, 0.5425], ["O", 0.8991, 0.4801, 0.5228], ["Hf", 0.8558, 0.3263, 0.4717], ["O", 0.7218, 0.1892, 0.7158], ["O", 0.6466, 0.6643, 0.495], ["O", 0.1799, 0.2871, 0.4807], ["O", 0.2527, 0.6649, 0.2308], ["O", 0.0422, 0.1547, 0.2912], ["O", 0.5404, 0.3886, 0.6918], ["O", 0.5814, 0.7905, 0.4099], ["O", 0.8827, 0.6782, 0.4282], ["O", 0.5948, 0.9366, 0.8983], ["O", 0.9553, 0.6982, 0.6969], ["O", 0.2876, 0.4134, 0.6593], ["O", 0.4499, 0.7287, 0.3108], ["O", 0.7997, 0.0245, 0.3711], ["O", 0.0409, 0.8947, 0.2499], ["O", 0.2295, 0.9338, 0.7528], ["O", 0.3714, 0.557, 0.4622], ["O", 0.7105, 0.1016, 0.4453], ["O", 0.0318, 0.6783, 0.5864], ["Al", 0.5904, 0.9163, 0.8337], ["Hf", 0.1821, 0.1576, 0.3476], ["O", 0.4432, 0.9027, 0.8094], ["O", 0.8661, 0.009, 0.5737], ["Hf", 0.5861, 0.2595, 0.7328], ["O", 0.5024, 0.6483, 0.5713], ["O", 0.747, 0.0261, 0.801], ["O", 0.5946, 0.5052, 0.3911], ["O", 0.4003, 0.1098, 0.4876], ["Hf", 0.2367, 0.1395, 0.4652], ["O", 0.8338, 0.8954, 0.4462], ["O", 0.5661, 0.8729, 0.727], ["Hf", 0.3776, 0.3128, 0.6445], ["Al", 0.9259, 0.0502, 0.6376], ["O", 0.8224, 0.2504, 0.309], ["O", 0.7462, 0.1671, 0.6185], ["Hf", 0.0734, 0.758, 0.4218], ["O", 0.6579, 0.9004, 0.5089], ["O", 0.699, 0.6904, 0.7261], ["O", 0.8085, 0.0061, 0.6864], ["O", 0.0464, 0.2194, 0.6237], ["Hf", 0.4518, 0.0541, 0.3003], ["Hf", 0.5249, 0.2597, 0.5365], ["O", 0.2599, 0.6132, 0.3895], ["Hf", 0.5411, 0.324, 0.4081], ["O", 0.5513, 0.2009, 0.3528], ["Hf", 0.1133, 0.5808, 0.5394], ["Hf", 0.8284, 0.3348, 0.6631], ["Hf", 0.7162, 0.6874, 0.4211], ["O", 0.0218, 0.9459, 0.3359], ["O", 0.0267, 0.441, 0.6641], ["O", 0.3367, 0.2145, 0.3955], ["Hf", 0.0109, 0.3093, 0.323], ["O", 0.2922, 0.8671, 0.2834], ["Hf", 0.7183, 0.1702, 0.3715], ["O", 0.1715, 0.8602, 0.6508], ["O", 0.638, 0.4606, 0.5356], ["O", 0.316, 0.7226, 0.5269], ["Hf", 0.6466, 0.8575, 0.3261], ["O", 0.2691, 0.1183, 0.6646], ["Hf", 0.7147, 0.7961, 0.5585], ["Al", 0.152, 0.4138, 0.6307], ["O", 0.9467, 0.9301, 0.7518], ["Al", 0.947, 0.9743, 0.2783], ["Hf", 0.1817, 0.4236, 0.4283], ["O", 0.0025, 0.95, 0.6422], ["O", 0.5789, 0.9982, 0.3321], ["O", 0.2219, 0.6948, 0.7221], ["O", 0.6326, 0.7875, 0.8172], ["O", 0.778, 0.9136, 0.2689], ["O", 0.1892, 0.3369, 0.3616], ["O", 0.0756, 0.0894, 0.4113], ["O", 0.2281, 0.6227, 0.6157], ["Hf", 0.7516, 0.874, 0.7491], ["Hf", 0.8226, 0.5783, 0.5632], ["O", 0.1826, 0.9438, 0.445], ["Hf", 0.6285, 0.0057, 0.673], ["O", 0.484, 0.9703, 0.5556], ["O", 0.2527, 0.9494, 0.5639], ["O", 0.5398, 0.1319, 0.2369], ["Al", 0.708, 0.945, 0.4433], ["Al", 0.1485, 0.8907, 0.3042], ["O", 0.491, 0.2079, 0.609], ["O", 0.8903, 0.1991, 0.5153], ["O", 0.7698, 0.4256, 0.72], ["Hf", 0.6967, 0.0686, 0.549], ["O", 0.1292, 0.725, 0.4877], ["O", 0.4475, 0.3364, 0.4751], ["Hf", 0.0783, 0.9101, 0.7111], ["O", 0.1281, 0.4108, 0.5631], ["O", 0.7937, 0.4641, 0.6254], ["O", 0.3855, 0.3467, 0.5692], ["O", 0.3949, 0.8568, 0.437], ["O", 0.1154, 0.4927, 0.2987], ["Al", 0.9114, 0.9567, 0.387], ["O", 0.6296, 0.8932, 0.6074], ["O", 0.4174, 0.8784, 0.6507], ["O", 0.7218, 0.3302, 0.4219], ["Hf", 0.258, 0.6796, 0.3154], ["Hf", 0.4237, 0.7681, 0.5897], ["O", 0.0685, 0.4666, 0.4723], ["Al", 0.4081, 0.7129, 0.4277], ["Hf", 0.4685, 0.5029, 0.517], ["O", 0.6813, 0.2326, 0.5237], ["O", 0.4766, 0.0698, 0.7018], ["H", 0.3052, 0.742, 0.2092], ["H", 0.6354, 0.1914, 0.234], ["H", 0.0572, 0.8872, 0.2146], ["H", 0.2201, 0.5838, 0.2109], ["H", 0.5225, 0.9457, 0.9121], ["H", 0.4731, 0.1497, 0.8195], ["H", 0.7626, 0.1078, 0.7847], ["H", 0.5722, 0.6924, 0.8183]]}, "structure_after_r2scan": {"lattice_angstrom": [[11.46, 0.0, 0.0], [-5.73, 9.924, 0.0], [0.0, 0.0, 26.412]], "sites_fractional": [["Mo", 0.2215, 0.7044, 0.0651], ["Se", 0.8877, 0.3709, 0.0018], ["Se", 0.8884, 0.3708, 0.1279], ["Mo", 0.3887, 0.0387, 0.0653], ["Se", 0.0553, 0.7051, 0.0023], ["Se", 0.055, 0.7042, 0.1282], ["Mo", 0.2218, 0.2049, 0.065], ["Se", 0.8888, 0.8716, 0.0024], ["Se", 0.888, 0.8711, 0.1282], ["Mo", 0.3901, 0.5381, 0.0643], ["Se", 0.0544, 0.2033, 0.0019], ["Se", 0.0553, 0.2048, 0.1281], ["Mo", 0.5563, 0.8715, 0.0652], ["Se", 0.2217, 0.5379, 0.0018], ["Se", 0.2217, 0.5348, 0.126], ["Mo", 0.5554, 0.3715, 0.0643], ["Se", 0.2217, 0.0378, 0.0024], ["Se", 0.2225, 0.0391, 0.1283], ["Mo", 0.7217, 0.7045, 0.0651], ["Se", 0.3883, 0.3708, 0.0014], ["Se", 0.3896, 0.3718, 0.1275], ["Mo", 0.8885, 0.0382, 0.0655], ["Se", 0.5566, 0.706, 0.0017], ["Se", 0.555, 0.7041, 0.128], ["Mo", 0.7218, 0.2043, 0.0649], ["Se", 0.3884, 0.8714, 0.0029], ["Se", 0.3892, 0.8718, 0.128], ["Mo", 0.8887, 0.538, 0.065], ["Se", 0.5551, 0.2038, 0.0017], ["Se", 0.5558, 0.2064, 0.1272], ["Mo", 0.0554, 0.8714, 0.0654], ["Se", 0.7227, 0.5389, 0.0019], ["Se", 0.7214, 0.5372, 0.1277], ["Mo", 0.0538, 0.3695, 0.0644], ["Se", 0.7228, 0.038, 0.0023], ["Se", 0.7218, 0.0384, 0.1285], ["Hf", 0.0408, 0.1984, 0.5445], ["O", 0.759, 0.7852, 0.3559], ["O", 0.5406, 0.2458, 0.8038], ["Hf", 0.7309, 0.5701, 0.6831], ["Hf", 0.0976, 0.6546, 0.6638], ["O", 0.9433, 0.306, 0.3982], ["Hf", 0.3425, 0.0164, 0.6342], ["Hf", 0.0538, 0.8834, 0.5805], ["O", 0.1068, 0.7485, 0.3477], ["O", 0.7216, 0.6508, 0.6157], ["Hf", 0.3161, 0.8986, 0.4945], ["O", 0.1093, 0.0609, 0.5344], ["Hf", 0.3544, 0.8713, 0.7453], ["O", 0.2638, 0.063, 0.3099], ["O", 0.8794, 0.7739, 0.5427], ["O", 0.8894, 0.4752, 0.523], ["Hf", 0.8464, 0.3231, 0.4719], ["O", 0.7065, 0.1811, 0.7134], ["O", 0.637, 0.6544, 0.4944], ["O", 0.169, 0.2813, 0.4812], ["O", 0.2367, 0.6633, 0.2315], ["O", 0.0277, 0.1471, 0.2915], ["O", 0.5304, 0.3824, 0.6913], ["O", 0.5668, 0.7839, 0.4101], ["O", 0.8719, 0.6702, 0.4277], ["O", 0.5765, 0.9084, 0.9007], ["O", 0.9408, 0.6859, 0.6978], ["O", 0.2747, 0.4088, 0.6598], ["O", 0.436, 0.722, 0.3108], ["O", 0.7858, 0.0167, 0.3727], ["O", 0.0292, 0.8882, 0.2505], ["O", 0.2075, 0.918, 0.7533], ["O", 0.361, 0.5479, 0.4608], ["O", 0.6968, 0.0936, 0.4465], ["O", 0.0178, 0.6727, 0.5872], ["Al", 0.5697, 0.8925, 0.8358], ["Hf", 0.17, 0.1524, 0.3477], ["O", 0.4239, 0.8845, 0.8125], ["O", 0.8572, 0.0036, 0.573], ["Hf", 0.5767, 0.2547, 0.7327], ["O", 0.4916, 0.6445, 0.5696], ["O", 0.7269, 0.0057, 0.8044], ["O", 0.5849, 0.4995, 0.3892], ["O", 0.3853, 0.1037, 0.4877], ["Hf", 0.2241, 0.1332, 0.4649], ["O", 0.8225, 0.8866, 0.4458], ["O", 0.549, 0.8695, 0.7264], ["Hf", 0.3678, 0.3118, 0.644], ["Al", 0.9113, 0.0378, 0.6375], ["O", 0.8085, 0.2425, 0.3095], ["O", 0.7349, 0.161, 0.6167], ["Hf", 0.0627, 0.7512, 0.422], ["O", 0.6521, 0.8932, 0.5074], ["O", 0.6823, 0.6803, 0.7241], ["O", 0.7908, 0.9923, 0.6852], ["O", 0.0314, 0.2079, 0.6249], ["Hf", 0.441, 0.0482, 0.3012], ["Hf", 0.514, 0.2527, 0.5365], ["O", 0.2454, 0.6056, 0.3903], ["Hf", 0.53, 0.3195, 0.4078], ["O", 0.5381, 0.1935, 0.3537], ["Hf", 0.1043, 0.5772, 0.5393], ["Hf", 0.8172, 0.3281, 0.6614], ["Hf", 0.7053, 0.68, 0.4206], ["O", 0.0102, 0.9398, 0.3361], ["O", 0.0169, 0.4365, 0.6625], ["O", 0.3245, 0.2112, 0.3958], ["Hf", 0.9979, 0.3029, 0.3229], ["O", 0.2816, 0.862, 0.2844], ["Hf", 0.7061, 0.1652, 0.3726], ["O", 0.156, 0.8555, 0.6517], ["O", 0.6243, 0.4529, 0.5379], ["O", 0.3069, 0.7114, 0.5208], ["Hf", 0.6326, 0.8508, 0.3264], ["O", 0.2562, 0.1211, 0.6643], ["Hf", 0.705, 0.7901, 0.5572], ["Al", 0.1315, 0.3921, 0.6319], ["O", 0.925, 0.9181, 0.7533], ["Al", 0.9342, 0.9668, 0.2786], ["Hf", 0.1701, 0.4169, 0.4283], ["O", 0.9881, 0.9385, 0.6428], ["O", 0.567, 0.9922, 0.3327], ["O", 0.2195, 0.6919, 0.7193], ["O", 0.6078, 0.7648, 0.8146], ["O", 0.7651, 0.9081, 0.2695], ["O", 0.1756, 0.3307, 0.3613], ["O", 0.0622, 0.085, 0.4111], ["O", 0.2195, 0.6337, 0.6113], ["Hf", 0.7308, 0.8614, 0.7481], ["Hf", 0.8112, 0.5726, 0.5627], ["O", 0.1687, 0.9382, 0.4432], ["Hf", 0.6149, 0.9992, 0.6708], ["O", 0.4779, 0.9592, 0.5462], ["O", 0.2461, 0.9401, 0.5653], ["O", 0.5343, 0.129, 0.2388], ["Al", 0.6979, 0.9385, 0.442], ["Al", 0.1379, 0.8857, 0.3044], ["O", 0.4792, 0.1995, 0.6088], ["O", 0.8824, 0.1951, 0.5143], ["O", 0.7602, 0.4176, 0.7187], ["Hf", 0.6875, 0.0627, 0.5462], ["O", 0.1151, 0.7236, 0.4899], ["O", 0.4417, 0.333, 0.4748], ["Hf", 0.0527, 0.8908, 0.7131], ["O", 0.1163, 0.4035, 0.5649], ["O", 0.7817, 0.4562, 0.6245], ["O", 0.3713, 0.3392, 0.5688], ["O", 0.3741, 0.8502, 0.4326], ["O", 0.1021, 0.4867, 0.299], ["Al", 0.8999, 0.9499, 0.387], ["O", 0.6196, 0.8893, 0.6049], ["O", 0.413, 0.885, 0.645], ["O", 0.7108, 0.3256, 0.422], ["Hf", 0.2441, 0.6736, 0.3164], ["Hf", 0.4144, 0.7679, 0.5847], ["O", 0.059, 0.462, 0.4727], ["Al", 0.3931, 0.7069, 0.429], ["Hf", 0.4573, 0.4967, 0.5169], ["O", 0.6714, 0.2293, 0.5233], ["O", 0.4575, 0.0625, 0.7051], ["H", 0.3018, 0.7433, 0.2135], ["H", 0.6315, 0.1834, 0.2396], ["H", 0.0347, 0.8678, 0.2155], ["H", 0.2225, 0.5849, 0.2127], ["H", 0.4971, 0.9024, 0.9154], ["H", 0.487, 0.1784, 0.8283], ["H", 0.7485, 0.093, 0.7919], ["H", 0.5482, 0.6692, 0.8141]]}, "definitions": "The barrier for holes is the channel's valence edge less the insulator's, and that for electrons is the insulator's conduction edge less the channel's. By our own rule, the glass's valence edge passes over one filled level for every 20 anions, which in oxides usually puts it 0.2 to 0.7 eV under the highest, and with nitrogen can put it further. Its conduction edge passes over up to as many empty levels that are spread over fewer than ten atoms.", "run_times": ["r²SCAN and HSE06 on the channel in our DFT code, 2 runs (3 to 12 atoms): 10 to 58 s each on 16 vCPUs (AMD EPYC).", "melt, quench and vibrations of the glass with PET-MAD, 6 runs (116 atoms): 1,861 to 2,797 s each on 4 vCPUs (AMD EPYC).", "r²SCAN relaxation of the glass in our DFT code, 6 runs (116 atoms): 190 to 754 s each on 16 vCPUs (AMD EPYC, Intel Xeon).", "levels of the glass in our DFT code, once with HSE06 and twice with dielectric-dependent PBE0, 6 runs (116 atoms): 586 to 992 s each on 16 vCPUs (AMD EPYC, Intel Xeon).", "melt and quench of the film with PET-MAD, 16 runs (128 atoms): 2,129 to 2,770 s each on 4 vCPUs (AMD EPYC).", "relaxation of the sheet on the film with PET-MAD and D3, 16 runs (164 atoms): 419 to 1,686 s each on 4 vCPUs (AMD EPYC).", "r²SCAN+rVV10 relaxation of the stack in our DFT code, 16 runs (164 atoms): 115 to 272 s each on 16 vCPUs (AMD EPYC)."]}